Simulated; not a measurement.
{"formula": "Sr2NiWO6", "space_group": "C2/m", "property": "altermagnetism and spin splitting", "method": {"name": "r²SCAN+U (U = 2.4 eV on Ni and 3 eV on W)", "program": "dft", "known_error": "Its classing of a given order agreed with a second analysis for all 137 antiferromagnets in our tests, so it is as sure as the calculated order and structure."}, "notes": ["The values leave out spin–orbit coupling.", "The remaining notes are on the crystal's structure and ground state.", "In our tests on oxides of divalent Mn or Ni, the gap in r²SCAN with a U was mostly too narrow, by up to 1.8 eV.", "r²SCAN+U can choose the wrong magnetic order, or give one to a crystal that really has none."], "structure": {"cell": {"a": 9.658, "b": 5.571, "c": 5.615, "beta": 125.49}, "sites": [["Sr", "4i", 0.2506, 0, 0.7481], ["Ni", "2a", 0, 0, 0], ["W", "2d", 0, 0.5, 0.5], ["O", "4i", 0.2592, 0, 0.2081], ["O", "8j", 0.0267, 0.258, 0.2868]], "relaxed_in": "r²SCAN+U (U = 2.4 eV on Ni and 3 eV on W)", "starting_structure": "a calculated one from the Alexandria database"}, "values": {"is_altermagnet": false, "largest_spin_moment_within_a_sphere_μB": 1.71}, "measured": ["Measured on Sr2NiWO6 (I4/m): ordered moment 1.9 μB (for Ni, give or take 0.2, at 1.5 K, by neutron diffraction, on a powder).", "Measured on Sr2NiWO6 (tetragonal B-site ordered double perovskite, I4/m): ordered moment 1.9 μB (for Ni, 1.5 K, neutron powder diffraction)."], "ground_state": {"method": "r²SCAN+U", "program": "dft", "energy_above_hull_meV_per_atom": 0, "magnetic_order": "antiferromagnetic"}, "notes_on_the_results": {"notes": ["In the calculated order, spins are opposed in 2/5 of the Ni–Ni pairs at 5.58 Å and in all at 5.62 Å. The real crystal's pattern can be another.", "It isn't an altermagnet, since a translation takes one spin's atoms to the other's, which makes the two spins' bands the same at every k-point. None of the orders that were searched is one."]}}